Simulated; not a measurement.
{"material": "amorphous P₀.₈Y₀.₂O₂.₃ on 3C-SiC", "family": "amorphous insulators on silicon, germanium and other cubic channels", "design": {"channel": "3C-SiC", "host": "P", "guest": "Y", "share": 0.2, "nitrogen": 0}, "what": "one cell of amorphous P₀.₈Y₀.₂O₂.₃", "formula": "Y7O78P27", "method": "Quenched from the melt with the learned potential PET-MAD, which also gave the vibrations, and relaxed with its cell in r²SCAN (our DFT code). The gap with vibrations is from one snapshot, so its difference from the gap at rest is noisy. A gap is at Γ. It passes over one filled level for every 20 anions, and up to as many empty ones that are spread over fewer than ten atoms. The optical permittivity is from r²SCAN in VASP.", "check_against_measurements": {"summary": "This method failed its check, against internal photoemission from one group on 12 channels and photoemission from seven groups on silicon. Between channels, a change in the insulator's conduction edge over the channel's valence edge was 0.68 eV off (root mean square), where 0.5 was allowed and predicting no change gives 0.70. A change of insulator was 0.69 eV off for electrons, against 0.64, and 0.87 for holes, against 0.92. Without silica, both were about twice as far off as predicting no change. Against internal photoemission, the conduction edges of insulators other than silica lay 0.5 eV too low on silicon, on average, and 0.5 eV too high on germanium. Barriers for holes were 0.7 eV too high on average, and Al₂O₃'s and HfO₂'s on silicon 0.9 to 2.3 eV too high. Nine of the alloy channels weren't compared, SiGe among them. The channel's gap, which the barrier for electrons subtracts, is unchecked, as are the density, the permittivity and the bonds.", "properties": {}}, "caveats": ["By our own rule, a cell is partly crystallised if its cations' strongest Bragg peak is over half a perfect crystal's. Glassy ones have 0.15 to 0.4 of it, and some lie between.", "The hybrid's gaps of these glasses can miss those of real films by about 2 eV either way. Silica's is 9.9 eV against a measured 8.9 (Afanas'ev and Stesmans, 2000)."], "quench_ps": 15.0, "partly_crystallised": false, "density_g_cm3": 2.549, "optical_permittivity_zz": 2.232, "gap_ev": {"r2scan": 5.778, "hse06": 6.896, "dielectric_dependent_pbe0": 9.732, "dielectric_dependent_pbe0_with_vibrations": 9.39}, "cations": {"P": {"anions_around": 4.0, "median_bond_angstrom": 1.548}, "Y": {"anions_around": 6.571, "median_bond_angstrom": 2.307}}, "largest_force_left_ev_angstrom": 0.032, "structure_from_learned_potential": {"lattice_angstrom": [[12.183, 0.0, 0.0], [0.0, 12.183, 0.0], [0.0, 0.0, 12.183]], "sites_fractional": [["P", 0.0753, 0.1848, 0.4251], ["O", 0.9544, 0.585, 0.7386], ["O", 0.2208, 0.6449, 0.0286], ["O", 0.7387, 0.4261, 0.9176], ["O", 0.3416, 0.6092, 0.6035], ["P", 0.9359, 0.8498, 0.2178], ["P", 0.4598, 0.4995, 0.9911], ["O", 0.3644, 0.4011, 0.5631], ["O", 0.4213, 0.1585, 0.4819], ["O", 0.0178, 0.9479, 0.2156], ["O", 0.5769, 0.1133, 0.3556], ["P", 0.5232, 0.8315, 0.4252], ["O", 0.5681, 0.9143, 0.7184], ["O", 0.945, 0.4537, 0.5783], ["O", 0.8075, 0.3385, 0.3828], ["O", 0.2867, 0.188, 0.6356], ["O", 0.8455, 0.8876, 0.4413], ["O", 0.5377, 0.6391, 0.2564], ["O", 0.1698, 0.0735, 0.2072], ["P", 0.1304, 0.567, 0.0463], ["O", 0.3779, 0.0779, 0.2932], ["O", 0.4352, 0.2671, 0.308], ["P", 0.5796, 0.8961, 0.8511], ["P", 0.4467, 0.6452, 0.1798], ["O", 0.4305, 0.7334, 0.0969], ["O", 0.0186, 0.6104, 0.9987], ["O", 0.5464, 0.4052, 0.9933], ["O", 0.276, 0.0123, 0.5199], ["O", 0.1848, 0.494, 0.6768], ["O", 0.2259, 0.4809, 0.3185], ["P", 0.7037, 0.7097, 0.7577], ["Y", 0.985, 0.7576, 0.6914], ["O", 0.9016, 0.4442, 0.1254], ["O", 0.5361, 0.9171, 0.5261], ["O", 0.433, 0.0462, 0.6495], ["P", 0.9391, 0.4674, 0.7013], ["P", 0.4698, 0.9247, 0.6376], ["O", 0.6456, 0.7773, 0.8464], ["Y", 0.7336, 0.0158, 0.3448], ["O", 0.1524, 0.4527, 0.9932], ["O", 0.695, 0.2745, 0.0582], ["O", 0.6455, 0.9802, 0.9023], ["Y", 0.2731, 0.2212, 0.2273], ["P", 0.7111, 0.471, 0.7988], ["O", 0.1067, 0.5534, 0.1712], ["O", 0.9715, 0.9531, 0.7091], ["P", 0.815, 0.5223, 0.1532], ["P", 0.2321, 0.6067, 0.6864], ["P", 0.8433, 0.2205, 0.3662], ["Y", 0.352, 0.7363, 0.9314], ["O", 0.5231, 0.5363, 0.5543], ["P", 0.1478, 0.8909, 0.8684], ["O", 0.4047, 0.8068, 0.4104], ["O", 0.3279, 0.6398, 0.2417], ["Y", 0.2333, 0.8345, 0.4972], ["P", 0.4598, 0.1519, 0.3511], ["P", 0.3963, 0.5129, 0.5402], ["O", 0.1732, 0.9576, 0.7548], ["P", 0.1213, 0.9945, 0.2864], ["O", 0.5986, 0.8743, 0.3411], ["O", 0.7177, 0.5735, 0.5285], ["O", 0.2215, 0.3164, 0.8564], ["O", 0.0029, 0.3816, 0.762], ["O", 0.2811, 0.6385, 0.7953], ["O", 0.7307, 0.6009, 0.8192], ["O", 0.8913, 0.7569, 0.923], ["O", 0.1639, 0.7006, 0.6356], ["O", 0.4669, 0.8636, 0.8867], ["O", 0.2813, 0.2972, 0.0567], ["O", 0.6027, 0.4446, 0.7575], ["O", 0.0665, 0.0557, 0.3891], ["O", 0.0622, 0.2012, 0.5453], ["O", 0.6078, 0.6789, 0.6725], ["O", 0.0631, 0.1424, 0.7597], ["P", 0.0534, 0.0222, 0.7685], ["O", 0.0217, 0.4814, 0.3414], ["O", 0.4889, 0.5977, 0.9267], ["O", 0.9734, 0.7732, 0.1177], ["O", 0.0382, 0.8388, 0.5105], ["O", 0.4336, 0.5251, 0.114], ["O", 0.3543, 0.4477, 0.939], ["O", 0.2419, 0.8837, 0.9454], ["O", 0.8272, 0.633, 0.0749], ["O", 0.8154, 0.1396, 0.4575], ["O", 0.9061, 0.6903, 0.4939], ["O", 0.6953, 0.4836, 0.1073], ["O", 0.1255, 0.3484, 0.2063], ["O", 0.9779, 0.2354, 0.3589], ["O", 0.183, 0.2272, 0.3828], ["O", 0.0958, 0.7835, 0.8382], ["P", 0.9225, 0.6981, 0.0217], ["P", 0.2825, 0.5915, 0.3494], ["O", 0.7961, 0.7623, 0.7009], ["O", 0.8219, 0.8893, 0.2128], ["O", 0.9692, 0.7771, 0.3185], ["O", 0.8088, 0.4359, 0.7275], ["P", 0.1077, 0.4544, 0.2606], ["O", 0.3796, 0.8433, 0.6422], ["P", 0.9343, 0.8025, 0.4479], ["P", 0.3428, 0.105, 0.5665], ["Y", 0.8613, 0.5052, 0.4282], ["P", 0.6131, 0.6269, 0.5529], ["O", 0.183, 0.8988, 0.3305], ["O", 0.7974, 0.5661, 0.2661], ["O", 0.0568, 0.9816, 0.8985], ["O", 0.2111, 0.6685, 0.4087], ["P", 0.252, 0.367, 0.9616], ["O", 0.5806, 0.7209, 0.4761], ["O", 0.3852, 0.5504, 0.4146], ["Y", 0.1458, 0.2966, 0.6863], ["P", 0.6741, 0.3855, 0.0246], ["O", 0.8096, 0.1622, 0.261]]}, "structure_after_r2scan": {"lattice_angstrom": [[12.086, -0.012, -0.136], [-0.012, 11.774, -0.397], [-0.136, -0.397, 12.403]], "sites_fractional": [["P", 0.0803, 0.1973, 0.4249], ["O", 0.9443, 0.589, 0.7302], ["O", 0.2167, 0.6476, 0.0266], ["O", 0.7373, 0.4238, 0.9083], ["O", 0.3438, 0.6125, 0.6021], ["P", 0.9329, 0.8427, 0.2249], ["P", 0.4597, 0.4994, 0.9874], ["O", 0.3438, 0.3972, 0.5479], ["O", 0.4296, 0.169, 0.4855], ["O", 0.0131, 0.9455, 0.2257], ["O", 0.5786, 0.1162, 0.357], ["P", 0.527, 0.8212, 0.4363], ["O", 0.5666, 0.9244, 0.7347], ["O", 0.9375, 0.447, 0.5705], ["O", 0.7985, 0.3403, 0.3702], ["O", 0.3006, 0.2005, 0.642], ["O", 0.8476, 0.8947, 0.4441], ["O", 0.5414, 0.6391, 0.2616], ["O", 0.1718, 0.0669, 0.2104], ["P", 0.128, 0.5653, 0.0435], ["O", 0.3763, 0.0785, 0.2982], ["O", 0.4364, 0.2747, 0.3153], ["P", 0.5841, 0.9061, 0.8635], ["P", 0.4496, 0.6458, 0.1851], ["O", 0.4312, 0.7389, 0.1113], ["O", 0.0129, 0.6014, 0.9955], ["O", 0.5439, 0.3993, 0.9779], ["O", 0.2849, 0.0196, 0.5192], ["O", 0.1947, 0.5024, 0.694], ["O", 0.2268, 0.4725, 0.3043], ["P", 0.7018, 0.7098, 0.76], ["Y", 0.9822, 0.7602, 0.6838], ["O", 0.9032, 0.4341, 0.121], ["O", 0.5494, 0.9058, 0.5424], ["O", 0.4483, 0.0588, 0.6469], ["P", 0.9333, 0.465, 0.6919], ["P", 0.4762, 0.9302, 0.6454], ["O", 0.641, 0.7788, 0.8491], ["Y", 0.7309, 0.0095, 0.3485], ["O", 0.1507, 0.4445, 0.9905], ["O", 0.6916, 0.2563, 0.0226], ["O", 0.6591, 0.9896, 0.9143], ["Y", 0.2747, 0.2233, 0.228], ["P", 0.7088, 0.464, 0.7914], ["O", 0.1071, 0.5533, 0.166], ["O", 0.9595, 0.9569, 0.7086], ["P", 0.8141, 0.5136, 0.1488], ["P", 0.2405, 0.62, 0.6905], ["P", 0.8419, 0.2197, 0.3644], ["Y", 0.355, 0.7512, 0.9471], ["O", 0.5196, 0.5197, 0.5518], ["P", 0.1405, 0.897, 0.8656], ["O", 0.4061, 0.8027, 0.4204], ["O", 0.3303, 0.6362, 0.2434], ["Y", 0.2348, 0.8381, 0.501], ["P", 0.4609, 0.1573, 0.3557], ["P", 0.3897, 0.5083, 0.5338], ["O", 0.1647, 0.9528, 0.7508], ["P", 0.1248, 0.992, 0.2897], ["O", 0.6004, 0.8641, 0.3551], ["O", 0.7183, 0.5593, 0.5325], ["O", 0.2239, 0.295, 0.8621], ["O", 0.004, 0.3858, 0.7525], ["O", 0.2963, 0.6687, 0.7928], ["O", 0.7303, 0.5987, 0.8157], ["O", 0.8814, 0.7576, 0.9364], ["O", 0.1652, 0.7059, 0.6365], ["O", 0.4716, 0.8794, 0.9032], ["O", 0.2903, 0.3003, 0.0613], ["O", 0.5985, 0.436, 0.7498], ["O", 0.0746, 0.0625, 0.3912], ["O", 0.0737, 0.2165, 0.5439], ["O", 0.6049, 0.674, 0.6725], ["O", 0.0644, 0.1495, 0.7499], ["P", 0.048, 0.0285, 0.7647], ["O", 0.0221, 0.4866, 0.3315], ["O", 0.4872, 0.6016, 0.9312], ["O", 0.9729, 0.7614, 0.1267], ["O", 0.0423, 0.8451, 0.5112], ["O", 0.4399, 0.5231, 0.1107], ["O", 0.3498, 0.4471, 0.937], ["O", 0.2366, 0.8961, 0.9422], ["O", 0.821, 0.6226, 0.0719], ["O", 0.8131, 0.1481, 0.4573], ["O", 0.9044, 0.6951, 0.4956], ["O", 0.6945, 0.4675, 0.1014], ["O", 0.114, 0.3381, 0.1925], ["O", 0.9763, 0.2436, 0.3655], ["O", 0.1832, 0.2438, 0.3788], ["O", 0.0823, 0.7859, 0.8401], ["P", 0.916, 0.691, 0.0248], ["P", 0.283, 0.5875, 0.3449], ["O", 0.7923, 0.7657, 0.7072], ["O", 0.8167, 0.8782, 0.2185], ["O", 0.9679, 0.772, 0.3231], ["O", 0.806, 0.4252, 0.7207], ["P", 0.1028, 0.451, 0.2484], ["O", 0.3794, 0.8535, 0.6457], ["P", 0.9362, 0.807, 0.4493], ["P", 0.3551, 0.1153, 0.5685], ["Y", 0.8626, 0.5071, 0.4213], ["P", 0.6116, 0.6131, 0.555], ["O", 0.1848, 0.8937, 0.3319], ["O", 0.797, 0.5639, 0.2605], ["O", 0.0545, 0.9985, 0.8928], ["O", 0.2087, 0.6655, 0.4057], ["P", 0.2542, 0.3587, 0.9643], ["O", 0.5792, 0.7041, 0.4776], ["O", 0.3847, 0.5472, 0.4125], ["Y", 0.1555, 0.3055, 0.6904], ["P", 0.6724, 0.3741, 0.006], ["O", 0.8143, 0.1462, 0.2621]]}, "run_times": ["r²SCAN and HSE06 on the channel's crystal in our DFT code (8 atoms): 9 s on 16 vCPUs (AMD EPYC).", "melt, quench and vibrations of the glass with PET-MAD, 6 runs (112 atoms): 2,803 to 3,543 s each on 4 vCPUs (AMD EPYC).", "r²SCAN relaxation of the glass in our DFT code, 6 runs (112 atoms): 217 to 678 s each on 16 vCPUs (AMD EPYC).", "levels of the glass in our DFT code, once with HSE06 and twice with dielectric-dependent PBE0, 6 runs (112 atoms): 293 to 518 s each on 16 vCPUs (AMD EPYC, Intel Xeon).", "melt and quench of the insulator on the channel with PET-MAD, 10 runs (236 atoms): 594 to 3,563 s each on 16 vCPUs (AMD EPYC, Intel Xeon).", "r²SCAN relaxation of the stack in our DFT code, 10 runs (236 atoms): 132 to 321 s each on 16 vCPUs (AMD EPYC)."]}